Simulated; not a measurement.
{"formula": "Bi2CdO4", "space_group": "I4_1/amd", "property": "Bader charges", "method": {"name": "r²SCAN, with Bader's analysis of the density", "program": "our DFT code", "known_error": "In our tests on over 100 crystals, our DFT code's and VASP's mean charges of an element differed by 0.01 e in the median, and by about 0.3 e at most, in perchlorates, where our DFT code's match a calculation with all the electrons."}, "notes": ["A Bader charge is not an oxidation state: in a salt it's usually smaller, and in an alloy it also counts how the atoms share the space.", "Our own script averages the atoms' charges, and gives any maximum of the density on a bond between two like atoms of a non-metal or metalloid to those atoms.", "The values leave out spin–orbit coupling."], "values": {"mean_charges_e": {"Bi": 1.81, "Cd": 1.32, "O": -1.23}, "mean_basin_volumes_Å3": {"Bi": 25.0, "Cd": 14.9, "O": 14.3}}, "structure": {"origin_choice": 2, "cell": {"a": 14.577, "c": 9.331}, "sites": [["Bi", "16g", 0.1581, 0.4081, 0.875], ["Bi", "16h", 0, 0.1107, 0.2231], ["Cd", "16f", 0.3907, 0, 0], ["O", "16g", 0.3945, 0.6445, 0.875], ["O", "16h", 0, 0.0178, 0.6848], ["O", "32i", 0.1559, 0.052, 0.1179]], "relaxed_in": "r²SCAN", "starting_structure": "a measured one from the Crystallography Open Database"}, "ground_state": {"method": "r²SCAN", "program": "our DFT code", "energy_above_hull_meV_per_atom": 0, "magnetic_order": "none"}, "notes_on_the_results": {"notes": ["The remaining notes are on the crystal's structure and ground state.", "Without spin–orbit coupling, a wide gap in r²SCAN of an oxide of Bi is typically within about 10% of the measured edge of absorption."]}, "run_times": {"this_property": ["Our DFT code, r²SCAN single point with Bader charges (56 atoms, 45 k-points): 69 s on 16 vCPUs (Intel Xeon)."]}}